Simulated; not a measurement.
{"formula": "Ba2Ni(OH)6", "space_group": "P2_1/c", "property": "band gap", "method": {"name": "HSE06, without phonons or spin–orbit coupling", "program": "dft", "known_error": "In our tests on 44 magnetic insulators of 3d metals, HSE06 missed the measured gap, mostly an edge of absorption, by 0.7 eV on average, and was usually too wide."}, "notes": ["Excitations within a partly filled d shell can absorb light far below this gap.", "Coordinates of k are in the reciprocal axes of the conventional cell.", "The remaining notes are on the crystal's structure and ground state.", "r²SCAN+U can choose the wrong magnetic order, or give one to a crystal that really has none."], "structure": {"cell": {"a": 5.983, "b": 6.26, "c": 10.329, "beta": 125.08}, "sites": [["Ba", "4e", 0.2686, 0.0636, 0.7473], ["Ni", "2a", 0, 0, 0], ["O", "4e", 0.1636, 0.0118, 0.2414], ["O", "4e", 0.2187, 0.7267, 0.0357], ["O", "4e", 0.3415, 0.2056, 0.042], ["H", "4e", 0.2675, 0.1762, 0.4684], ["H", "4e", 0.3194, 0.5801, 0.8075], ["H", "4e", 0.3054, 0.7224, 0.9807]], "relaxed_in": "r²SCAN+U (U = 2.4 eV on Ni)", "starting_structure": "a measured one from the Crystallography Open Database"}, "values": {"band_gap_eV": 5.25, "gap_type": "direct", "valence_top_at": "Γ", "conduction_bottom_at": "Γ", "least_direct_gap_eV": 5.25, "sizes_of_the_largest_moments_within_atomic_spheres_μB": {"Ni": 1.73}}, "ground_state": {"method": "r²SCAN+U", "program": "dft", "energy_above_hull_meV_per_atom": 0, "band_gap_eV": 4.16, "magnetic_order": "antiferromagnetic"}, "notes_on_the_results": {"notes": ["The valence bands are as high at the zone-boundary point k = (0, 0, 0.5), to within 0.01 eV."]}, "run_times": {"this_property": ["HSE06 single point with band energies (30 atoms, 24 k-points, bands at 5 k-points, spin-polarised): 80 s on 16 vCPUs (AMD EPYC)."]}}